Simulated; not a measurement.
{"formula": "Cd3ZnTe4", "space_group": "P-43m", "property": "point defect", "of": {"defect": "Te on Cd's site"}, "method": {"name": "r²SCAN+rVV10 supercell at one k-point, searched from several starting structures in PBEsol, corrected for its size, and set against HSE06's band edges, with the energies of the states that are stable or nearly so from a larger supercell of 96 atoms", "program": "VASP 6.6.1, with our DFT code for the band edges and the permittivity, and pydefect 0.10.1 for the correction", "known_error": "This sort of defect wasn't checked systematically, but donors' levels deeper than 0.1 eV were 0.4 eV from measured ones on average, and anion vacancies' 0.6 eV; formation energies were 0.5 eV off for Schottky and Frenkel pairs, nearly all in halides, and a like calculation of neutral oxygen vacancies was 0.8 eV off; those tests had no larger supercell."}, "notes": ["Charges from +4 to −2 were calculated, in a supercell of 48 atoms whose images lie 11.1 Å apart. There, at one mean-value k-point, away from Γ, VASP relaxed 29 defect structures with PBEsol, and then, with r²SCAN+rVV10, the best at each charge that the defect held. A relaxation stops, often at its first step in the second functional, once it is predicted to gain under 4 meV more in the first or 8 meV in the second, and that gain is counted. One that runs out of steps may have up to 50 meV left. The size correction (after Kumagai and Oba) uses a static permittivity of 10.5.", "The remaining notes are on the crystal's structure and ground state.", "The gap in r²SCAN+rVV10 is typically 20 to 30% too narrow, by our tests.", "With spin–orbit coupling a gap in r²SCAN+rVV10 is usually too narrow, so it needn't be nearer the real one than the gap without."], "caution": "Some of these results are doubtful; see the notes after them.", "values": {"host_band_gap_eV": 1.71, "stable_charges": [2, 1, 0, -2], "further_charges_may_be_stable": true, "transition_levels": [{"charges": "+2/+1", "above_valence_band_eV": 0.18, "below_conduction_band_eV": 1.53}, {"charges": "+1/0", "above_valence_band_eV": 0.47, "below_conduction_band_eV": 1.24}, {"charges": "0/-2", "above_valence_band_eV": 1.35, "below_conduction_band_eV": 0.36}], "formation_energy_with_fermi_level_at_valence_band_top_eV": {"+3": 1.8, "+2": 0.88, "+1": 1.06, "0": 1.53, "-1": 2.93, "-2": 4.22}, "formation_energy_with_fermi_level_in_mid_gap_eV": 1.53, "growth_for_these_energies": {"favours_the_defect": "most", "chemical_potentials_from_elements_at_0_K_eV": {"Te": 0.0, "Cd": -1.03}, "in_equilibrium_with": ["the phases into which the crystal would decompose, in its place", "elemental Te", "solid CdTe from the Materials Project"]}, "opposite_growth": {"chemical_potentials_from_elements_at_0_K_eV": {"Te": -1.03, "Cd": 0.0}, "in_equilibrium_with": ["the phases into which the crystal would decompose, in its place", "elemental Cd", "solid CdTe from the Materials Project"], "adds_to_formation_energy_eV": 2.07}, "unpaired_electrons": {"+2": 0, "+1": 1, "0": 0, "-2": 0}, "capture_of_a_carrier": {"charge_before": 1, "captures": "electron", "zero_phonon_line_eV": 1.24, "relaxation_energy_eV": 0.46, "mean_phonon_energy_meV": 13, "huang_rhys_factor": null, "classical_barrier_to_nonradiative_capture_eV": 0.33, "emission_peak_if_radiative_eV": 0.78, "emission_width_at_300_K_eV": 0.37}}, "structure": {"cell": {"a": 6.406}, "sites": [["Cd", "3c", 0, 0.5, 0.5], ["Zn", "1a", 0, 0, 0], ["Te", "4e", 0.2393, 0.2393, 0.2393]], "relaxed_in": "r²SCAN+rVV10", "starting_structure": "an ordered model of a disordered alloy, made by putting other elements into a structure from the Materials Project or the Crystallography Open Database and relaxing it with the learned potential PET-OMat"}, "ground_state": {"method": "r²SCAN+rVV10", "program": "our DFT code", "energy_above_hull_meV_per_atom": 8, "magnetic_order": "none"}, "notes_on_the_results": {"notes": ["Aligned by the mean electrostatic potential, HSE06's valence-band top lies 0.23 eV below r²SCAN+rVV10's, and its conduction-band bottom 0.20 eV above r²SCAN+rVV10's, whose gap is 1.28 eV with the supercell's settings. These values leave out spin–orbit coupling, which narrows the ground state's gap by 0.26 eV. Unless it is said below, a deep level stays put while those edges move, so its depth changes by that edge's shift.", "With r²SCAN+rVV10, VASP also relaxed the states that are stable or nearly so in a larger supercell, of 96 atoms whose images lie 15.7 Å apart, and corrected them likewise. That changed their energies by −0.01 eV at +2, 0.00 eV at +1, 0.00 eV at 0, +0.05 eV at −1 and +0.06 eV at −2. The results include those changes, while the structures, the relaxation that follows a capture and any other state's energy are the first cell's. Counting from the valence-band top, the first cell alone gave (+2/+1) at 0.17 eV; (+1/0) at 0.47 eV; (0/−2) at 1.31 eV.", "The level (0/−2) takes more than one electron at once, but there the charge −1 lies 0.06 eV higher, so near that a negative U isn't shown.", "At a charge of +2, it has 4 Te at 2.95 to 2.98 Å, where Cd had 4 Te at 2.82 Å. At a charge of +1, with one unpaired electron and 80% of the atoms' spin on two Te, it has 4 Te at 2.89 to 3.35 Å, where Cd had 4 Te at 2.82 Å, and lies 0.6 Å off the site. At a charge of 0, it has 3 Te at 2.85 to 2.99 Å, where Cd had 4 Te at 2.82 Å (of which 1 Te is now 3.68 Å away), and lies 1.0 Å off the site. At a charge of −2, it has 2 Te at 2.84 to 3.23 Å and 2 Cd at 2.89 to 2.96 Å, where Cd had 4 Te at 2.82 Å (of which 2 Te are now 3.79 Å away), and lies 1.8 Å off the site, and one Te atom has moved 1.4 Å away from the defect's site.", "These energies put the crystal 8 meV per atom above its competing phases of other formulas, which is within the functional's error, so it is taken as level with them, which narrows the chemical potentials' range or fixes them.", "At a charge of +1 the defect can capture an electron from the conduction-band bottom, which frees 1.24 eV. The atoms then move, by 17.3 amu^½ Å in mass-weighted distance, and give 0.46 eV to phonons, so the emission peaks at 0.78 eV. Of that relaxation, 0.06 eV is the correction for the cell's size, mostly for the ions' polarisation beyond it. The motion and its forces are only those within the cell. By the forces that set off that motion, the phonons' mean energy is 13 meV, and so the Huang–Rhys factor is 35. That makes the band 0.19 eV wide at half its height in the cold, and 0.37 eV at 300 K. The two states' parabolas cross 0.33 eV up, which is the classical barrier to capture without light. Any error in HSE06's gap passes into these energies. Stiff modes rule the phonons' mean energy, and far softer ones the atoms' motion, so that Huang–Rhys factor can't be trusted. In our tests in GaN, this method's emission peaks were 0.15 to 0.9 eV too low.", "That near the valence-band top, and at so high a charge, (+2/+1) may not lie in the gap at all, given the error of the correction for the cell's size.", "At a charge of +3, where it isn't stable, the last carriers may be the band's own, which only so small a cell holds near the defect. The size correction reaches 1.7 eV in the first supercell, so the energy at a charge of +3 is less sure. The level (+2/+1) lies inside r²SCAN's own valence band, and would leave the gap if it moved with that edge to HSE06's. Only the nearest neighbours are listed, so longer bonds may be left out."]}, "run_times": {"this_property": ["Our DFT code, r²SCAN single point, 2 runs (8 atoms): 6 s (32 k-points) and 8 s (128 k-points) on 4 vCPUs (AMD EPYC).", "Our DFT code, r²SCAN single point with band energies, 3 runs (8 atoms): from 8 s (32 k-points, bands at 19 k-points) to 10 s (5×5×5 k-mesh, bands at 4 k-points) on 4 vCPUs (AMD EPYC), summing to 26 s.", "Our DFT code, HSE06 single point with band energies (8 atoms, 54 k-points, bands at 1 k-point): 37 s on 16 vCPUs (AMD EPYC).", "Our DFT code, r²SCAN DFPT Γ-point phonons, permittivity and Born charges with their ground state (8 atoms, 5×5×5 k-mesh, 7×7×7 k-mesh for the density and further k-points of its own for the field's response): 77 s on 16 vCPUs (AMD EPYC).", "pydefect, finite-size charge corrections, 33 runs: 2 to 3 s each on 4 vCPUs, summing to 75 s.", "Its runs, timed or not, include those on the perfect crystal, and any on an element, but not those behind its hull of competing phases."]}}